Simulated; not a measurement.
{"formula": "InPO4", "space_group": "Pnma", "property": "refractive index and optical absorption", "method": {"name": "r²SCAN by independent particles, moved to HSE06's gap, without excitons, local fields, phonons or spin–orbit coupling", "program": "dft", "known_error": "In our tests on 54 crystals with direct gaps over 1.2 eV, it missed the refractive index measured below the gap by 3% on average, while Abbe numbers were about a quarter too high, and absorption near the edge was often only half the measured."}, "notes": ["The remaining notes are on the crystal's structure and ground state.", "A real form can lie above another if it is made at high pressure or temperature. DFT can also misrank two forms, as r²SCAN puts rutile above anatase, and hcp Co above bcc.", "The gap in r²SCAN is typically 20 to 30% too narrow, by our tests."], "structure": {"cell": {"a": 8.926, "b": 6.923, "c": 4.829}, "sites": [["In", "4a", 0, 0, 0], ["P", "4c", 0.1774, 0.25, 0.4822], ["O", "4c", 0.1219, 0.25, 0.7877], ["O", "4c", 0.3527, 0.25, 0.4611], ["O", "8d", 0.1256, 0.0639, 0.3459]], "relaxed_in": "r²SCAN", "starting_structure": "a calculated one from the Materials Project"}, "values": {"refractive_index_at_long_wavelengths": 1.7, "electronic_permittivity": 2.88, "refractive_index_at_589_nm": 1.71, "refractive_index_at_589_nm_by_polarisation": {"along a": 1.7, "along b": 1.73, "along c": 1.71}, "birefringence_at_long_wavelengths": 0.034, "birefringence_at_589_nm": 0.035, "abbe_number": 62, "onset_of_direct_absorption_at_1_per_μm_eV": 6.07, "onset_above_band_gap_eV": 1.2, "onset_of_direct_absorption_at_10_per_μm_eV": 6.86, "direct_absorption_at_589_nm_per_μm": 0, "efficiency_of_an_ideal_solar_cell_0.5_μm_thick_by_direct_absorption_percent": 0.0}, "measured": ["Measured on InPO4 (orthorhombic, Cmcm): refractive index 1.623 (greatest principal value).", "Measured on InPO4 (orthorhombic, Cmcm): refractive index 1.618 (middle principal value)."], "ground_state": {"method": "r²SCAN", "program": "dft", "energy_above_hull_meV_per_atom": 6, "magnetic_order": "none"}, "notes_on_the_results": {"notes": ["Every transition is moved up by 1.20 eV, which makes the least direct gap 5.05 eV, as in HSE06. The band gap in HSE06 is 4.87 eV, and without phonons nothing is absorbed between the two.", "The transition across r²SCAN's least direct gap, at Γ, is weak: its Kane energy 2|p|²/m is 0.07 eV, as a mean over polarisations (0.00 along a, 0.00 along b and 0.20 along c). The first transition at that point whose mean Kane energy is 1 eV or more lies 1.40 eV higher.", "Direct absorption that is under 1 per μm, but can still matter in a thick piece, begins at the least direct gap of 5.05 eV.", "Some polarisation reaches 1 per μm at 5.84 eV, and at 6.12 eV all of them do, a spread of 0.28 eV. By axis, it is first reached at 5.84 eV along a, 6.10 eV along b and 6.12 eV along c.", "Up to 12 eV, the mean ε₂, smoothed, has a peak of 2.1 at 8.0 eV.", "The onsets share the error of HSE06's gap. In our tests on crystals other than halides to which it gave 4 to 6 eV, HSE06 missed 14 measured band gaps by 0.4 eV on average, nearly always too narrow, and 28 edges of absorption by as much, either way.", "The remaining notes are on the crystal's structure and ground state.", "The crystal lies 6 meV per atom above another structure of this formula, a measured one (COD 2310636) in space group Cmcm."]}, "run_times": {"this_property": ["HSE06 single point with band energies (24 atoms, 24 k-points, bands at 2 k-points): 28 s on 16 vCPUs (AMD EPYC).", "r²SCAN single point with independent-particle optics, 2 runs (24 atoms, 60 k-points): 18 s (1 k-point for the optics, 40 empty bands) and 6.4 min (67 empty bands) on 4 vCPUs (AMD EPYC).", "Together these used 34 vCPU-minutes."]}}